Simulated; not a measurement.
{"formula": "Cs2CuCl4", "space_group": "Pnma", "property": "sound speeds, the Debye temperature, and rough estimates of the thermal conductivity", "method": {"name": "Christoffel's equation for sound, starting from the crystal as relaxed in r²SCAN+rVV10", "program": "dft", "run_in": "r²SCAN+rVV10", "by_quantity": ["Debye temperature, longitudinal speed of sound, transverse speed of sound: r²SCAN+rVV10, from the elastic constants"], "in_general": "The elastic constants, from strained cells in the ground state's own method, give the speeds and the Debye temperature. Cahill's model gives the conductivity of a glass, and Slack's formula a rough one for the crystal, with no scattering calculated and the anharmonicity guessed from Poisson's ratio. In our test on 51 measured crystals, with r²SCAN's elastic constants, Slack's was typically off by a factor of 2.6, either way. The ground state's own program gives the stresses. Our own scripts fit the elastic constants to them, and apply the published formulas."}, "caution": "Some of these results are doubtful; see the notes after them.", "structure": {"cell": {"a": 9.673, "b": 7.49, "c": 12.2}, "sites": [["Cs", "4c", 0.0091, 0.25, 0.1702], ["Cs", "4c", 0.1323, 0.25, 0.6059], ["Cu", "4c", 0.2308, 0.25, 0.9189], ["Cl", "4c", 0.0031, 0.25, 0.8787], ["Cl", "4c", 0.3491, 0.25, 0.077], ["Cl", "8d", 0.2067, 0.0167, 0.357]], "relaxed_in": "r²SCAN+rVV10", "starting_structure": "a measured one from the Crystallography Open Database"}, "values": {"longitudinal_sound_speed_of_a_polycrystal_in_km/s": 2.66, "shear_sound_speed_of_a_polycrystal_in_km/s": 1.33, "Debye_mean_of_the_sound_speeds_in_km/s": 1.47, "highest_sound_speed_in_any_direction_in_km/s": 2.94, "lowest_sound_speed_in_any_direction_in_km/s": 0.89, "acoustic_impedance_of_a_polycrystal_in_MRayl": 9.4, "Debye_temperature_from_the_elastic_constants_in_K": 138, "least_lattice_thermal_conductivity_at_300_K_by_Cahill's_model_in_W/(m_K)": 0.29, "lattice_thermal_conductivity_at_300_K_by_Slack's_formula_in_W/(m_K)": 0.2}, "notes_on_the_results": {"notes": ["Sound, from the elastic constants by the DFT code's r²SCAN+rVV10: in a polycrystal 2.66 km/s lengthwise and 1.33 in shear, from a bulk modulus of 16.8 GPa, a shear modulus of 6.3 GPa and a density of 3.54 g/cm³. Its acoustic impedance is 9.4 MRayl.", "The three waves' speeds in km/s are 2.92, 1.44 and 1.16 along a; 2.90, 1.16 and 0.89 along b; 2.94, 1.44 and 0.89 along c. Over all directions they range from 0.89 to 2.94.", "Debye temperature: 138 K, from a mean speed of 1.47 km/s, which is over the single crystal's directions and weights the slowest waves most.", "Cahill's model gives 0.29 W/(m K) at 300 K for the conductivity that its lattice would have as a glass, which is roughly the least that it could have.", "Slack's formula gives 0.15 W/(m K) at 300 K, for 28 atoms in the primitive cell and a Grüneisen parameter of 2.01, which is only guessed from Poisson's ratio, 0.33. No scattering of phonons was calculated. That is under the value for a glass, so one of the two estimates has failed here."], "on_the_method": {"caveats": ["Its ground state is ferrimagnetic by opposed spins, unequal in size or number, on sites that are all alike in the starting structure."]}}, "run_times": {"this_calculation": ["r²SCAN+rVV10 relaxation in a fixed cell for the elastic constants, 9 runs (28 atoms, 72 k-points, spin-polarised): from 2.1 min (3 steps) to 11 min (4 steps) on 16 vCPUs, summing to 59 min.", "r²SCAN+rVV10 single point for the elastic constants (28 atoms, 72 k-points, spin-polarised): 52 s on 16 vCPUs (AMD EPYC).", "Together these used 16 vCPU-hours."]}}